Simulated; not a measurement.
{"formula": "NiRuS4", "space_group": "P2_1/c", "property": "altermagnetism and spin splitting", "method": {"name": "r²SCAN", "program": "dft", "known_error": "Its classing of a given order agreed with a second analysis for all 137 antiferromagnets in our tests, so it is as sure as the calculated order and structure."}, "notes": ["These values belong to the calculated collinear order, which may well not be the real one, and another order would have others.", "In the calculated order, spins are opposed in half of the Ni–Ni pairs at 4.00 Å and in all at 5.66 Å. The real crystal's pattern can be another.", "The remaining notes are on the crystal's structure and ground state.", "r²SCAN's large moments can open a gap in a chalcogenide or pnictide of Fe, Co or Ni that is really a metal, as FeSe is, though a real gap may also be over twice as wide.", "r²SCAN can choose the wrong magnetic order, or give one to a crystal that really has none."], "structure": {"cell": {"a": 5.663, "b": 5.66, "c": 5.662, "beta": 89.88}, "sites": [["Ni", "2a", 0, 0, 0], ["Ru", "2d", 0.5, 0, 0.5], ["S", "4e", 0.1103, 0.1055, 0.604], ["S", "4e", 0.396, 0.6114, 0.6122]], "relaxed_in": "r²SCAN", "starting_structure": "a calculated one from the Materials Project"}, "values": {"is_altermagnet": false, "largest_spin_moment_within_a_sphere_μB": 1.24, "best_other_order_less_best_altermagnet_meV_per_magnetic_atom": -3.3}, "ground_state": {"method": "r²SCAN", "program": "dft", "energy_above_hull_meV_per_atom": 14, "magnetic_order": "antiferromagnetic"}, "notes_on_the_results": {"notes": ["It isn't an altermagnet, since a translation takes one spin's atoms to the other's, which makes the two spins' bands the same at every k-point. Of the orders that were searched, the best altermagnet lies 3.3 meV per Ni higher. That compares the best order of each sort on the structure and k-points of the search's rougher runs, and so leaves out what each gains by relaxing."]}}